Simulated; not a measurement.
{"formula": "Rb3Ti3O(PO4)3(P2O7)", "space_group": "Pca2_1", "property": "a calculation that gave no result", "of": "relaxed structure and ground state", "method": {"name": "vdW-DF2", "program": "VASP 6.6.1", "in_general": "The crystal is relaxed with density functional theory in VASP, a plane-wave PAW code, using vdW-DF2, a nonlocal van der Waals functional, with spin. DFT starts from a learned potential's guess (PET-MAD or PET-OMat) where that lies near the starting structure, and from the starting structure too where the guess goes far. A few collinear magnetic orders are tried wherever a moment survives, and the relaxation keeps the starting symmetry unless such an order lowers it. All this is at 0 K, for perfectly ordered crystals, without zero-point energy, spin–orbit coupling or a Hubbard U. VASP gives the energies, forces and stresses, and our own optimiser moves the atoms and the cell, with the stress corrected for the finite cutoff."}, "notes": ["Its times may leave out other runs that it had begun."], "structure": {"relaxed_in": null, "starting_structure": "a measured one from the Crystallography Open Database", "before_relaxation": {"space_group": "Pca2_1", "cell": {"a": 18.281, "b": 6.293, "c": 14.773}, "sites": [["Rb", "4a", 0.1493, 0.1345, 0], ["Rb", "4a", 0.1544, 0.1315, 0.5541], ["Rb", "4a", 0.1751, 0.1556, 0.2783], ["Ti", "4a", 0.0444, 0.7429, 0.1531], ["Ti", "4a", 0.051, 0.7427, 0.3904], ["Ti", "4a", 0.1474, 0.7527, 0.7808], ["P", "4a", 0.0018, 0.246, 0.4208], ["P", "4a", 0.0098, 0.7555, 0.6241], ["P", "4a", 0.1029, 0.2556, 0.7772], ["P", "4a", 0.2228, 0.645, 0.1281], ["P", "4a", 0.2265, 0.6449, 0.4366], ["O", "4a", 0.0163, 0.7577, 0.0199], ["O", "4a", 0.0284, 0.7577, 0.5237], ["O", "4a", 0.0357, 0.4382, 0.1477], ["O", "4a", 0.0393, 0.0532, 0.1478], ["O", "4a", 0.0494, 0.4421, 0.396], ["O", "4a", 0.0506, 0.0568, 0.396], ["O", "4a", 0.054, 0.2557, 0.8624], ["O", "4a", 0.0594, 0.2524, 0.6902], ["O", "4a", 0.0672, 0.7606, 0.862], ["O", "4a", 0.071, 0.748, 0.269], ["O", "4a", 0.0819, 0.7624, 0.6776], ["O", "4a", 0.1481, 0.7482, 0.1167], ["O", "4a", 0.1518, 0.4552, 0.78], ["O", "4a", 0.1548, 0.0643, 0.7798], ["O", "4a", 0.1546, 0.7575, 0.4126], ["O", "4a", 0.2128, 0.7625, 0.887], ["O", "4a", 0.2221, 0.4075, 0.1323], ["O", "4a", 0.2277, 0.4116, 0.4312], ["O", "4a", 0.2347, 0.7253, 0.5399], ["O", "4a", 0.2357, 0.7586, 0.7039]]}}, "notes_on_the_results": {"notes": ["The electrons did not reach self-consistency."]}, "run_times": {"this_calculation": ["The learned potential PET-MAD, first guess at the structure, which DFT may not use (124 atoms): 45 s on 4 vCPUs (AMD EPYC).", "VASP, vdW-DF2 single point, 2 runs (124 atoms): 2.5 h (12 k-points) and 4.1 h (4 k-points, spin-polarised, light settings) on 32 vCPUs.", "The learned potential PET-OMat, finite-difference Hessian to precondition DFT's relaxation (124 atoms): 71 s on 4 vCPUs (AMD EPYC).", "VASP, vdW-DF2 relaxation, with its SCF unconverged (124 atoms, 4 k-points): 3.3 h on 32 vCPUs (AMD EPYC).", "VASP, check of an input that wasn't run, unfinished, 2 runs: 1 to 2 s each on 32 vCPUs (AMD EPYC).", "VASP, vdW-DF2 relaxation (124 atoms, 4 k-points, 7 steps): 7.8 h on 32 vCPUs (AMD EPYC).", "VASP, vdW-DF2 single point with band energies, with its SCF unconverged, 3 runs (124 atoms): from 3.3 h (6 k-points) to 6.2 h (12 k-points) on 32 vCPUs (AMD EPYC), summing to 15 h.", "Together these used 1031 vCPU-hours."]}}